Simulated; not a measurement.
{"formula": "BaCu2Te2Se6", "space_group": "P-1", "property": "spin–orbit splittings at the band edges", "method": {"name": "r²SCAN with spin–orbit coupling", "program": "dft", "known_error": "In our tests on 11 semiconductors with no atom heavier than tellurium, r²SCAN's split-off energies were typically 5% under the measured ones (in Carrier and Wei, arXiv:cond-mat/0403409), while its gaps are usually too narrow, and its spin splittings have had only one test against measurement (Sakano et al., arXiv:1205.3005)."}, "notes": ["The bands, and so the gap, were made self-consistent with spin–orbit coupling, with no atom moved.", "The crystal has an inversion, which with time reversal keeps every level twofold, so no band's spins are split.", "Coordinates of k are in the reciprocal axes of the conventional cell.", "The remaining notes are on the crystal's structure and ground state.", "r²SCAN+rVV10 puts Cu's and Ag's filled d levels too high, so such a compound's gap is typically 0.6 to 1.1 eV too narrow, and can close."], "caution": "The crystal's structure or ground state is in some doubt; see the notes after the results.", "structure": {"cell": {"a": 7.314, "b": 6.694, "c": 7.172, "alpha": 69.39, "beta": 76.39, "gamma": 66.38}, "sites": [["Ba", "1a", 0, 0, 0], ["Cu", "2i", 0.4924, 0.1927, 0.6356], ["Te", "2i", -0.0286, 0.3429, 0.3289], ["Se", "2i", 0.2842, 0.6354, 0.3573], ["Se", "2i", 0.2946, 0.3258, 0.9121], ["Se", "2i", 0.3072, 0.9906, 0.5971]], "relaxed_in": "r²SCAN+rVV10", "starting_structure": "a calculated one from the Alexandria database"}, "values": {"r²SCAN_gap_without_the_coupling_eV": 0.13, "r²SCAN_gap_with_the_coupling_eV": 0.13, "valence_top_at": "near k = (0.35, 0.31, 0.06)", "conduction_bottom_at": "zone-boundary point k = (0, 0, 0.5)", "valence_spin_splitting_meV": 0, "valence_spin_splitting_coefficient_α_eV_Å": 0, "conduction_spin_splitting_meV": 0, "conduction_spin_splitting_coefficient_α_eV_Å": 0}, "ground_state": {"method": "r²SCAN+rVV10", "program": "dft", "energy_above_hull_meV_per_atom": 97, "magnetic_order": "none"}, "notes_on_the_results": {"notes": ["Without the coupling, neither edge is a threefold level that lies clear of the other bands, so no split-off energy is given.", "The remaining notes are on the crystal's structure and ground state.", "The crystal's relaxation moved far from the starting structure."]}, "run_times": {"this_property": ["r²SCAN single point (11 atoms, 36 k-points): 14 s on 4 vCPUs (AMD EPYC).", "r²SCAN single point (11 atoms, 144 k-points): 8 s on 16 vCPUs (AMD EPYC).", "r²SCAN single point with band energies, 5 runs (11 atoms, 80 k-points): from 8 s (bands at 15 k-points) to 16 s (bands at 240 k-points) on 16 vCPUs (AMD EPYC), summing to 62 s.", "r²SCAN+SOC single point with band energies (11 atoms, 60 k-points, with a search for the band edges over many further k-points): 24 s on 16 vCPUs (AMD EPYC).", "Together these used 26 vCPU-minutes."]}}